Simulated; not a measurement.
{"formula": "Yb6Cl13", "space_group": "C2/c", "property": "magnetic ground state among collinear orders", "method": {"name": "r²SCAN", "program": "dft", "known_error": "On compounds of Ce, Yb and the actinides in our tests, it told rightly whether a magnet has a net moment or is an antiferromagnet in 29 of 41, and gave moments to 30 of 43 that have no magnetic order. Its competing phases and elements may have used any of our builds. Put on one zero, their energies agreed within 0.13 meV per atom in nine of ten, but about one magnetic run in fifty ended in another state."}, "notes": ["The moments are spins alone, and a site's is that within a sphere whose radius is about 0.4 of its atom's shortest bond.", "A label such as Yb3 counts that element's sites, in the structure's order.", "The values with spin–orbit coupling rest on a further run, with no atom moved and the spins started along c. All the others leave it out.", "r²SCAN binds trivalent Yb too weakly, by about 0.6 eV for each Yb atom beyond its usual error, and divalent YbCl₂ by 0.4, in our tests against measurement.", "r²SCAN can give a metal moments that are too large, or that the real one lacks, and can choose the wrong order."], "caution": "Some of these results are doubtful; see the notes after them.", "structure": {"cell": {"a": 41.306, "b": 6.499, "c": 6.957, "beta": 98.49}, "sites": [["Yb", "8f", 0.0394, 0.2319, 0.4883], ["Yb", "8f", 0.121, 0.2259, 0.1534], ["Yb", "8f", 0.2044, 0.2254, 0.6207], ["Cl", "4e", 0, 0.9364, 0.25], ["Cl", "8f", 0.0336, 0.3818, 0.1224], ["Cl", "8f", 0.0802, 0.0611, 0.8196], ["Cl", "8f", 0.1044, 0.4044, 0.4826], ["Cl", "8f", 0.1618, 0.0556, 0.899], ["Cl", "8f", 0.1795, 0.4324, 0.2816], ["Cl", "8f", 0.2427, 0.0186, 0.3834]], "relaxed_in": "r²SCAN", "starting_structure": "a calculated one from the Materials Project"}, "values": {"magnetic_order": "ferromagnetic", "kind_of_order_is_decided_in_this_method": false, "net_moment_μB_per_formula_unit": 1.0, "magnetisation_T": 0.025, "site_moments_μB": {"Yb3": 0.18, "Yb2": 0.15, "Yb1": 0.17}, "spin_polarisation_at_fermi_level_percent": -100, "whole_band_gap_of_the_insulating_spin_eV": 2.58, "with_spin_orbit": {"sizes_of_spin_moments_μB": {"Yb": 0.08}, "net_spin_moment_μB_per_formula_unit": 0.49}, "without_it_on_the_same_k_points": {"sizes_of_spin_moments_μB": {"Yb": 0.17}, "net_spin_moment_μB_per_formula_unit": 1.0}, "list_of_orders": [{"order": "parallel spins", "energy_meV_per_magnetic_atom": 0}, {"order": "spins opposed in all of the Yb1–Yb1 pairs at 4.29 Å, none of the Yb2–Yb3 pairs at 4.37 Å, none of the Yb1–Yb2 pairs at 4.37 Å, none of the Yb1–Yb1 pairs at 4.92 Å, none of the Yb2–Yb2 pairs at 4.98 Å and all of the Yb1–Yb1 pairs at 5.23 Å", "energy_meV_per_magnetic_atom": 0.1}, {"order": "spins opposed in none of the Yb1–Yb1 pairs at 4.29 Å, none of the Yb2–Yb3 pairs at 4.37 Å, all of the Yb1–Yb2 pairs at 4.37 Å, none of the Yb1–Yb1 pairs at 4.92 Å, none of the Yb2–Yb2 pairs at 4.98 Å and none of the Yb1–Yb1 pairs at 5.23 Å", "energy_meV_per_magnetic_atom": 0.1}]}, "ground_state": {"method": "r²SCAN", "program": "dft", "energy_above_hull_meV_per_atom": 0}, "notes_on_the_results": {"notes": ["By their coarse meshes of k-points, the list's energies can be several meV off.", "The polarisation is averaged over about 0.1 eV, and is negative since it favours the minority spin.", "The crystal's relaxation began in space group P-1 with 38 atoms in the primitive cell, and ended within 0.03 Å of the higher symmetry of space group C2/c.", "The magnetic order is undecided, since the lowest states are too close to rank with confidence. One of them has opposed spins and no net moment, and the values are for another.", "This is the lowest state found from 67 collinear starts. The list's distances and energies, per Yb, are from rougher runs with fewer k-points, on the structure relaxed from parallel spins. With the two compared states relaxed and with the full k-points, the best other state lies 0.1 meV per Yb higher. The list leaves out further states, from +0.1 up.", "The ground state's Fermi level lies less than 0.1 eV below a gap of about 2.2 eV, with 2 holes between them for every 38 atoms. It is a half-metal, with its gap in the majority spin. r²SCAN puts ytterbium's filled 4f states too high, which often closes a gap, and then makes its magnetic order and spin polarisation unreliable. In that functional the crystal's electrons nearly fill whole bands, so the real one may well be a semiconductor.", "Spin–orbit coupling takes the ground state's density of states at the Fermi level from 1.08 to 3.37 per eV per atom. So large a change may come from a sharp peak, and is then unreliable.", "Its moment on Yb probably comes from its 4f states lying too high, since divalent Yb has none."]}}